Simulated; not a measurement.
{"formula": "MgCo6Ge6", "space_group": "Immm", "property": "optical response and colour of a metal", "method": {"name": "r²SCAN", "program": "dft", "known_error": "In our tests on 21 metals, its reflectance near 633 nm missed the measured one by 4 percentage points in the median, but by 19 to 28 in copper, TiN and AuAl₂, and in an earlier test by 38 in VN."}, "notes": ["The spectrum is that of independent particles, without local fields or spin–orbit coupling. The free electrons' damping isn't calculated, but taken as 0.1 eV. The transitions between bands are smeared by 0.1 eV, and their lifetimes, which would smooth peaks and dips, are left out.", "A reflectance is a flat surface's at normal incidence, and the colour is that of its mirror reflection in daylight. They and ε are means over polarisations. The film is free-standing and has that mean ε, and the sunlight is AM1.5G. The sphere is far smaller than the wavelength, and a value for a range is a mean over photon energy. The dip is the lowest clear local minimum from 390 to 750 nm, and its place is only rough.", "The lowest plasmon is taken as the first energy at which ε₁ rises through zero with an ε₂ under 2, or under 5 if that zero is sharp. The strongest peak of energy loss can lie far higher. Over 8 eV ε₁ often grazes zero, so the plasmon can be many eV wide, and another zero could have counted. Its energy hasn't been tested against measurement.", "The remaining notes are on the crystal's structure and ground state.", "r²SCAN puts the magnetic metals Cr, Fe and Co too low in energy beside many of their compounds, so one that has been made can seem unstable, most of all where that element is among its competing phases."], "caution": "Some of these results are doubtful; see the notes after them.", "structure": {"cell": {"a": 5.024, "b": 7.615, "c": 8.691}, "sites": [["Mg", "2a", 0, 0, 0], ["Co", "4h", 0, 0.2472, 0.5], ["Co", "8k", 0.25, 0.25, 0.25], ["Ge", "4g", 0, 0.3375, 0], ["Ge", "4i", 0, 0, 0.3331], ["Ge", "4j", 0.5, 0, 0.1661]], "relaxed_in": "r²SCAN", "starting_structure": "a calculated one from the Alexandria database"}, "values": {"unscreened_plasma_energy_of_free_electrons_eV": 3.96, "least_unscreened_plasma_energy_over_polarisations_eV": 1.84, "polarisation_of_plasmon_and_onset": "along b", "lowest_plasmon_eV": 18.9, "interband_onset_eV": null, "reflectance_percent": {"450 nm": 43, "550 nm": 44, "633 nm": 45, "650 nm": 47}, "permittivity_at_633_nm": {"ε1": 3.6, "ε2": 14}, "dip_in_reflectance": {"wavelength_nm": 410, "reflectance_percent": 39}, "interband_ε2": {"0.5 eV": 27, "0.75 eV": 16, "1 eV": 19, "1.25 eV": 24, "1.5 eV": 19, "2 eV": 13, "3 eV": 12, "5 eV": 16}, "colour_CIELAB": {"L*": 72, "a*": -1, "b*": 1, "C*": 1}, "sunlight_absorbed_by_an_opaque_piece_percent": 47, "daylight_through_a_10_nm_film_percent": 32, "width_of_hyperbolic_range_eV": 0.55, "absorption_of_a_small_sphere_in_water_um2_per_um3": {"400 to 700 nm": 13, "700 to 1350 nm": 4.7}, "mean_interband_ε2_from_800_to_2500_nm": 20}, "ground_state": {"method": "r²SCAN", "program": "dft", "energy_above_hull_meV_per_atom": 52, "magnetic_order": "none"}, "notes_on_the_results": {"notes": ["The free electrons' plasma energy is 3.96 eV (1.8 along a, 6.3 along b and 1.9 along c). The plasmon is given for light polarised along b, where the crystal conducts best. That polarisation's ε₁ first rises through zero at 2.06 eV, but with an ε₂ of 13 that is too damped to count as a plasmon. The lowest zero that is sharp, or has little loss, is the plasmon at 18.90 eV.", "Up to 8 eV, the mean ε₂ of the transitions between bands has local peaks of 24 at 1.3 eV and 17 at 4.8 eV. For light polarised along b, the ε₂ of the transitions between bands is already over 1 at 0.3 eV, the lowest energy that is looked at, so no onset is given. A clear window, in which it stays under 1 just above the plasmon, is looked for only where the plasmon lies under 5 eV.", "At 633 nm, by axis, ε is 5.5 + 14i along a, −1.2 + 12i along b and 6.6 + 15i along c. Depending on the polarisation, it reflects 43% along a, 48% along b and 43% along c, a contrast of 5 points.", "The absorption of a small sphere of it in water has no strong, clear peak between 0.5 and 5 eV, but rises to 32 μm² per μm³ by 5 eV. The sphere's plasmon needs ε₁ near −3.5 and a small ε₂.", "From 0.53 eV to 1.08 eV the crystal is hyperbolic: ε₁ is negative for one polarisation and positive for another, and in both larger in size than ε₂. The loss matters least at 0.88 eV, where ε is 26 + 16i along a, −61 + 21i along b and 26 + 17i along c. Its lower end is set by the positive ε₁, and just beyond it ε is 16 + 16i along a. Its upper end is set by the positive ε₁, and just beyond it ε is 25 + 25i along c.", "Its free electrons move almost only along one direction. Such a metal often opens a gap by a Peierls distortion, which needs a larger cell or less symmetry than the relaxation allows."]}, "run_times": {"this_property": ["r²SCAN single point with independent-particle optics (13 atoms, 360 k-points, 182 bands, k·p interpolation between the k-points): 6.7 min on 4 vCPUs (Intel Xeon)."]}}